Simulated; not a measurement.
{"formula": "La2Rh2Au3", "space_group": "C2/m", "property": "Mössbauer parameters", "of": {"nucleus": "197Au"}, "method": {"name": "r²SCAN", "program": "dft", "known_error": "Those of linear gold(I) were 11 to 38% too small, and those of square-planar gold(III) up to 1.9 mm/s off, most of all where the measured one is near zero."}, "notes": ["Spin–orbit coupling is left out, which can move the gradients at and beside Au. In our tests it moved some heavy elements' by next to nothing, and Bi's in Bi₂Se₃ by over half.", "The line was fitted to shifts from −1.47 to +2.45 mm/s, so one outside that range may be further off."], "structure": {"cell": {"a": 9.619, "b": 4.275, "c": 7.275, "beta": 97.34}, "sites": [["La", "4i", 0.3698, 0, 0.6756], ["Rh", "4i", 0.0894, 0, 0.6516], ["Au", "2a", 0, 0, 0], ["Au", "4i", 0.3133, 0, 0.1136]], "relaxed_in": "r²SCAN", "starting_structure": "a calculated one from the Alexandria database"}, "values": {"sites": {"Au1": {"isomer_shift_mm_per_s": null, "quadrupole_splitting_mm_per_s": -3.08, "Vzz_1e21_V_per_m2": -29.0, "asymmetry": 0.1, "Vzz_axis": "at 30° to its shortest bond (to Rh)"}, "Au2": {"isomer_shift_mm_per_s": null, "quadrupole_splitting_mm_per_s": 2.58, "Vzz_1e21_V_per_m2": 23.8, "asymmetry": 0.35, "Vzz_axis": "at 78° to its shortest bond (to Rh)"}}}, "ground_state": {"method": "r²SCAN", "program": "dft", "energy_above_hull_meV_per_atom": 77, "magnetic_order": "none"}, "notes_on_the_results": {"notes": ["The parameters are for atoms at rest. Velocities are for the γ ray of 77.3 keV. The splitting has the sign of eQVzz, for the ground level's tabulated quadrupole moment Q of +547 mb (Stone, IAEA, INDC(NDS)-0833, 2021). A site's number counts its element's sites in the structure's order.", "At Au1 the isomer shift comes out as +2.80 mm/s.", "At Au2 the isomer shift comes out as +3.22 mm/s.", "By Löwdin's projections in the DFT code, Au1's d orbitals hold 9.70 electrons, and dxy + dx²−y² − (dxz + dyz)/2 − dz² is 0.00, with z along the axis of Vzz; Au2's d orbitals hold 9.67 electrons, and dxy + dx²−y² − (dxz + dyz)/2 − dz² is 0.00, with z along the axis of Vzz. These counts move charge from anions to cations, so they compare only between sites with like neighbours, and to about 0.03 electron. A positive imbalance makes Vzz more positive, but uneven p orbitals, which aren't counted, often outweigh it.", "The isomer shift is against a source in Pt, from the density at the nucleus by a straight line that is fitted to the measured shifts of 12 sites. It misses those by nearly a fifth of their range, so the shift isn't given as a value."]}, "run_times": {"this_property": ["r²SCAN single point with electric field gradients (7 atoms, 2,916 k-points): 51 s on 16 vCPUs (Intel Xeon).", "r²SCAN single point with electric field gradients on a coarser k-mesh as a check (7 atoms, 1,470 k-points): 2.3 min on 4 vCPUs (Intel Xeon).", "r²SCAN single point (7 atoms, 588 k-points): 33 s on 4 vCPUs (AMD EPYC).", "Together these used 25 vCPU-minutes."]}}